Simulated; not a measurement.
{"formula": "Ca2Bi", "space_group": "I4/mmm", "property": "refractive index and optical absorption", "method": {"name": "r²SCAN with spin–orbit coupling, by independent particles, with the shift that would give HSE06's gap without the coupling, and without excitons, local fields or phonons", "program": "dft", "known_error": "In our tests it missed 15 measured gaps of compounds of Tl, Pb or Bi by 0.4 eV on average, mostly too low, and eight refractive indices were 4% too high."}, "notes": ["Each transition is smeared by 0.1 eV, which limits how well an onset is placed.", "The remaining notes are on the crystal's structure and ground state.", "The ground state's two gaps alone don't show whether spin–orbit coupling has inverted the bands.", "Without spin–orbit coupling, the gap in r²SCAN+rVV10 of a compound of Pb, Bi or Po can be far wider than the real one, as it is in PbTe and Bi₂Te₃."], "caution": "Some of these results are doubtful; see the notes after them.", "values": {"refractive_index_at_long_wavelengths": 3.37, "electronic_permittivity": 11.4, "refractive_index_at_589_nm": 3.38, "refractive_index_at_589_nm_by_polarisation": {"across c": 3.67, "along c": 2.83}, "birefringence_at_long_wavelengths": 0.262, "birefringence_at_589_nm": 0.838, "abbe_number": null, "onset_of_direct_absorption_at_1_per_μm_eV": 0.71, "onset_above_band_gap_eV": 0.25, "onset_of_direct_absorption_at_10_per_μm_eV": 1.7, "direct_absorption_at_589_nm_per_μm": 24, "efficiency_of_an_ideal_solar_cell_0.5_μm_thick_by_direct_absorption_percent": 10.8}, "structure": {"cell": {"a": 4.813, "c": 16.887}, "sites": [["Ca", "4c", 0, 0.5, 0], ["Ca", "4e", 0, 0, 0.174], ["Bi", "4e", 0, 0, 0.3635]], "relaxed_in": "r²SCAN+rVV10", "starting_structure": "a calculated one from the Materials Project"}, "ground_state": {"method": "r²SCAN+rVV10", "program": "dft", "energy_above_hull_meV_per_atom": 0, "magnetic_order": "none"}, "notes_on_the_results": {"notes": ["Every transition is moved up by 0.42 eV, which without the coupling would make the least direct gap 0.69 eV, as in HSE06. The coupling leaves r²SCAN's least direct gap as it is. It narrows r²SCAN's band gap by 0.01 eV, and the same change turns the 0.46 eV in HSE06 into 0.46 eV.", "Some polarisation reaches 1 per μm at 0.70 eV, and at 1.01 eV all of them do, a spread of 0.31 eV. By axis, it is first reached at 1.01 eV across c and 0.70 eV along c.", "Up to 8 eV, the mean ε₂, smoothed, has peaks of 8.2 at 2.0 eV, 16 at 3.1 eV and 13 at 3.8 eV.", "Light of 589 nm lies above the direct gap, so the index there is the real part of a complex one, which we haven't tested and which can change fast with the wavelength. The mean index doesn't rise from 656 nm to 486, where it is 3.85 and 3.79, so it has no Abbe number.", "Sunlight (AM1.5G) offers 66.8 mA/cm² above the band gap of 0.46 eV, of which a film 500 nm thick on a mirror, with no reflection at its front, absorbs 58.5. With only the radiative loss of a perfect absorber with that gap, a film's efficiency would be 10.8%. That is as uncertain as the absorption near the edge.", "Without the coupling, by the same functional and shift, absorption would reach 1 per μm at 0.71 eV, which is 0.25 eV above its band gap of 0.46 eV; the spread between polarisations would be 0.31 eV; at 589 nm the absorption would be 23 per μm and the index 3.43; a film's efficiency would be 11.1%.", "The shift exceeds the unshifted direct gap with the coupling, so the strength of the absorption near the edge is uncertain.", "The onsets share the error of HSE06's gap. In our tests on 27 semiconductors to which it gave under 1 eV, HSE06 missed the measured gap by 0.2 eV on average."]}, "run_times": {"this_property": ["r²SCAN single point, 2 runs (6 atoms): 4 s (75 k-points) and 9 s (243 k-points) on 4 vCPUs (Intel Xeon).", "r²SCAN single point with band energies, 2 runs (6 atoms, 147 k-points): 6 s (bands at 67 k-points) and 6 s (bands at 10 k-points) on 4 vCPUs.", "HSE06 single point with band energies, 2 runs (6 atoms, 72 k-points): 32 s (bands at 3 k-points) and 33 s (bands at 2 k-points) on 16 vCPUs.", "r²SCAN+SOC single point with band energies (6 atoms, 72 k-points, with a search for the band edges): 38 s on 16 vCPUs (AMD EPYC).", "r²SCAN+SOC ground state and band symmetries (6 atoms, 6×6×6 k-mesh): 14 s on 16 vCPUs (AMD EPYC).", "r²SCAN+SOC single point with independent-particle optics (6 atoms, 147 k-points, 3,969-point k-mesh for the optics, 110 empty bands): 13 min on 16 vCPUs (Intel Xeon).", "r²SCAN single point with independent-particle optics (6 atoms, 147 k-points, 3,969-point k-mesh for the optics, 55 empty bands): 31 s on 16 vCPUs (AMD EPYC).", "r²SCAN single point with independent-particle optics (6 atoms, 200 k-points, 55 empty bands): 2.4 min on 4 vCPUs (Intel Xeon).", "Together these used 4.4 vCPU-hours."]}}